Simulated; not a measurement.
{"formula": "CaAu2GeSe4", "space_group": "I222", "property": "Seebeck coefficient against doping and temperature", "of": {"carriers": "electrons"}, "method": {"name": "Boltzmann equation at a constant relaxation time, on HSE06's bands with spin–orbit coupling, as our own script fitted them to its levels and r²SCAN's", "program": "The DFT code and BoltzTraP2 26.3.1", "known_error": "In our only tests with gaps over 1 eV in r²SCAN, on three oxides and TiCoSb, whose gaps reach 2.2 eV, it fell short of all 14 measured coefficients, typically by a third."}, "notes": ["BoltzTraP2 interpolated the bands from 173 k-points that symmetry leaves distinct, and misses further points near the edges by about 1 meV.", "Each mass is that of one parabolic band with as many electrons and the same conductivity or Seebeck coefficient.", "The values without an axis are for grains of all orientations side by side.", "While one sign of carrier conducts, the coefficient depends on how the relaxation time changes with energy, and not on its length. The second set of values has scattering in proportion to the density of states, which in doped crystals missed measurements by more, nearly always falling short, and sometimes had the wrong sign.", "The highest power factor is sought among the dopings of 10¹⁷ to 10²¹ per cm³ that give the coefficient the carriers' own sign, and leave the Fermi level within 0.5 eV of the gap.", "Doping only moves the Fermi level in the static crystal's bands, which is crude at 10²¹ per cm³. Phonon drag and polarons are left out, and whether the crystal can be so doped or so heated isn't calculated.", "The remaining notes are on the crystal's structure and ground state.", "The gap in r²SCAN+rVV10 is typically 20 to 30% too narrow, by our tests."], "values": {"net_doping_per_cm3": [1e+18, 1e+19, 1e+20, 1e+21], "seebeck_coefficient_microvolt_per_K": {"300 K": [-391, -211, -82, -30], "600 K": [-509, -315, -146, -57], "900 K": [-577, -381, -199, -79]}, "seebeck_coefficient_with_scattering_by_density_of_states_microvolt_per_K": {"300 K": [-298, -123, -42, 33], "600 K": [-416, -226, -82, 30], "900 K": [-486, -292, -119, 16]}, "seebeck_coefficient_by_axis_microvolt_per_K": {"a": {"300 K": [-384, -204, -79, -37], "600 K": [-504, -310, -145, -67], "900 K": [-577, -381, -202, -89]}, "b": {"300 K": [-390, -211, -82, -23], "600 K": [-508, -315, -146, -46], "900 K": [-575, -378, -196, -68]}, "c": {"300 K": [-405, -225, -85, -30], "600 K": [-518, -324, -149, -58], "900 K": [-582, -386, -201, -81]}}, "conductivity_over_relaxation_time_1e18_per_ohm_m_s": {"300 K": [0.084, 0.81, 6.8, 40], "600 K": [0.072, 0.71, 6.3, 37], "900 K": [0.061, 0.61, 5.6, 34]}, "conductivity_over_relaxation_time_by_axis_1e18_per_ohm_m_s": {"a": {"300 K": [0.097, 0.92, 7.2, 44], "600 K": [0.079, 0.77, 6.7, 42], "900 K": [0.066, 0.65, 5.9, 38]}, "b": {"300 K": [0.11, 1.0, 8.5, 48], "600 K": [0.09, 0.88, 7.9, 44], "900 K": [0.076, 0.75, 6.9, 39]}, "c": {"300 K": [0.05, 0.5, 4.7, 27], "600 K": [0.047, 0.47, 4.4, 26], "900 K": [0.041, 0.41, 3.8, 23]}}, "undoped_seebeck_coefficient_microvolt_per_K": {"900 K": -153}, "undoped_seebeck_coefficient_with_scattering_by_density_of_states_microvolt_per_K": {"900 K": -198}, "undoped_seebeck_coefficient_by_axis_microvolt_per_K": {"a": {"900 K": -587}, "b": {"900 K": -118}, "c": {"900 K": 171}}, "undoped_conductivity_over_relaxation_time_1e18_per_ohm_m_s": {"900 K": 0.00037}, "undoped_conductivity_over_relaxation_time_by_axis_1e18_per_ohm_m_s": {"a": {"900 K": 0.00029}, "b": {"900 K": 0.00047}, "c": {"900 K": 0.00034}}, "undoped_carriers_of_each_sign_per_cm3": {"900 K": 3400000000000000.0}, "fermi_level_above_the_conduction_band_bottom_eV": {"300 K": [-0.04, 0.03, 0.14, 0.45], "600 K": [-0.16, -0.04, 0.12, 0.42], "900 K": [-0.31, -0.13, 0.08, 0.38]}, "conductivity_mass_in_electron_masses": {"300 K": [0.33, 0.35, 0.41, 0.71], "600 K": [0.39, 0.4, 0.45, 0.75], "900 K": [0.46, 0.47, 0.51, 0.84]}, "seebeck_mass_in_electron_masses": {"300 K": [0.45, 0.49, 0.61, 0.99], "600 K": [0.56, 0.57, 0.63, 0.96], "900 K": [0.64, 0.64, 0.68, 0.91]}, "highest_power_factor_over_relaxation_time_1e10_W_per_m_K2_s": {"300 K": 4.8, "600 K": 14, "900 K": 24}, "doping_at_that_power_factor_per_cm3": {"300 K": 5e+19, "600 K": 1e+20, "900 K": 3e+20}, "seebeck_coefficient_at_that_power_factor_microvolt_per_K": {"300 K": -113, "600 K": -132, "900 K": -136}, "gap_of_these_bands_eV": 1.52}, "structure": {"cell": {"a": 6.584, "b": 7.136, "c": 8.773}, "sites": [["Ca", "2a", 0, 0, 0], ["Au", "4h", 0.5, 0.2866, 0], ["Ge", "2d", 0, 0.5, 0], ["Se", "8k", 0.2004, 0.3049, 0.1622]], "relaxed_in": "r²SCAN+rVV10", "starting_structure": "a calculated one from the Alexandria database"}, "ground_state": {"method": "r²SCAN+rVV10", "program": "dft", "energy_above_hull_meV_per_atom": 68, "magnetic_order": "none"}, "notes_on_the_results": {"notes": ["The bands are r²SCAN's, corrected by a fit to HSE06's own levels at 38 k-points. Near the edges the fit misses a point that is left out of it by about 3 meV, on average.", "The bands have a gap of 1.52 eV, against a gap of 1.11 eV in r²SCAN with spin–orbit coupling.", "Within 0.3 eV of their bottom, the conduction bands have minima at Γ (one valley) and at the zone-boundary point k = (0, 0, 1) (one valley, 0.05 eV higher). Here k is in the reciprocal axes of the conventional cell. Valleys with a barrier of under 15 meV between them count as one.", "The undoped values hang on the gap, and the coefficient above all on the assumption that electrons and holes have the same relaxation time. At 900 K they hold only for a perfect crystal, since a real one's defects can outnumber so few carriers. At 300 and 600 K the gap is too wide for the sums to give them."]}, "run_times": {"this_property": ["r²SCAN single point, 2 runs (8 atoms): 7 s (48 k-points) and 15 s (192 k-points) on 4 vCPUs (AMD EPYC).", "r²SCAN single point with band energies, 2 runs (8 atoms, 48 k-points): 10 s (bands at 8 k-points) and 21 s (bands at 70 k-points) on 4 vCPUs (AMD EPYC).", "r²SCAN+SOC single point with band energies, 4 runs (8 atoms, 48 k-points): from 19 s (bands at 15 k-points) to 75 s (bands at 73 k-points) on 16 vCPUs (Intel Xeon), summing to 2.6 min.", "r²SCAN+SOC single point with band energies (8 atoms, 48 k-points, bands at 8 k-points): 54 s on 4 vCPUs (Intel Xeon).", "Gaussian-process model of a hybrid's correction to the bands, 3 runs: 1 s each on 4 vCPUs (AMD EPYC), summing to 3 s.", "HSE06+SOC single point with band energies, 2 runs (8 atoms, 3×3×3 k-mesh, light settings): 3.3 min (bands at 12 k-points) and 4.6 min (bands at 18 k-points) on 16 vCPUs (Intel Xeon).", "BoltzTraP2, band interpolation and Boltzmann transport (8 atoms, 6 bands, 173 irreducible k-points): 4 s on 4 vCPUs (AMD EPYC).", "BoltzTraP2, band interpolation and search for valleys (8 atoms, 6 bands, 173 irreducible k-points): 2 s on 4 vCPUs (AMD EPYC).", "Together these used 2.9 vCPU-hours."]}}